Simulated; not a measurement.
{"formula": "PbWO4", "space_group": "P2_1/c", "property": "spin–orbit splittings at the band edges", "method": {"name": "r²SCAN with spin–orbit coupling", "program": "dft", "known_error": "In our tests on 11 semiconductors with no atom heavier than tellurium, r²SCAN's split-off energies were typically 5% under the measured ones (in Carrier and Wei, arXiv:cond-mat/0403409), while its gaps are usually too narrow, and its spin splittings have had only one test against measurement (Sakano et al., arXiv:1205.3005)."}, "notes": ["The bands, and so the gap, were made self-consistent with spin–orbit coupling, with no atom moved.", "The crystal has an inversion, which with time reversal keeps every level twofold, so no band's spins are split.", "Coordinates of k are in the reciprocal axes of the conventional cell.", "The remaining notes are on the crystal's structure and ground state.", "In a wide-gap oxide of Ti, V, Nb, Ta, Mo or W, the gap in r²SCAN is typically 0 to 15% below the measured edge of absorption, by our tests.", "With spin–orbit coupling a gap in r²SCAN is usually too narrow, so it needn't be nearer the real one than the gap without."], "structure": {"cell": {"a": 5.628, "b": 4.973, "c": 13.663, "beta": 107.93}, "sites": [["Pb", "4e", 0.1742, 0.1951, 0.1507], ["W", "4e", 0.3835, 0.2486, 0.4229], ["O", "4e", 0.0889, 0.1135, 0.353], ["O", "4e", 0.2722, 0.5416, 0.4829], ["O", "4e", 0.396, 0.0566, 0.5621], ["O", "4e", 0.4556, 0.1083, 0.814]], "relaxed_in": "r²SCAN", "starting_structure": "a measured one from the Crystallography Open Database"}, "values": {"r²SCAN_gap_without_the_coupling_eV": 3.13, "r²SCAN_gap_with_the_coupling_eV": 2.98, "valence_top_at": "zone-boundary point k = (0.5, 0, 0)", "conduction_bottom_at": "near k = (0.5, 0.13, 0)", "valence_spin_splitting_meV": 0, "valence_spin_splitting_coefficient_α_eV_Å": 0, "conduction_spin_splitting_meV": 0, "conduction_spin_splitting_coefficient_α_eV_Å": 0}, "measured": ["Measured: optical gap 3.75 eV (6 K, exciton band from reflectance with Kramers-Kronig analysis)."], "ground_state": {"method": "r²SCAN", "program": "dft", "energy_above_hull_meV_per_atom": 0, "magnetic_order": "none"}, "notes_on_the_results": {"notes": ["Without the coupling, neither edge is a threefold level that lies clear of the other bands, so no split-off energy is given."]}, "run_times": {"this_property": ["r²SCAN+SOC single point with band energies (24 atoms, 24 k-points, with a search for the band edges over many further k-points): 29 s on 16 vCPUs (AMD EPYC)."]}}